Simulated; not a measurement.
{"formula": "Hf5Ru4Cu", "space_group": "P4/mmm", "property": "optical response and colour of a metal", "method": {"name": "r²SCAN", "program": "dft", "known_error": "In our tests on 21 metals, its reflectance near 633 nm missed the measured one by 4 percentage points in the median, but by 19 to 28 in copper, TiN and AuAl₂, and in an earlier test by 38 in VN."}, "notes": ["The spectrum is that of independent particles, without local fields or spin–orbit coupling. The free electrons' damping isn't calculated, but taken as 0.1 eV. The transitions between bands are smeared by 0.1 eV, and their lifetimes, which would smooth peaks and dips, are left out.", "A reflectance is a flat surface's at normal incidence, and the colour is that of its mirror reflection in daylight. They and ε are means over polarisations. The film is free-standing and has that mean ε, and the sunlight is AM1.5G. The sphere is far smaller than the wavelength, and a value for a range is a mean over photon energy. The dip is the lowest clear local minimum from 390 to 750 nm, and its place is only rough.", "The lowest plasmon is taken as the first energy at which ε₁ rises through zero with an ε₂ under 2, or under 5 if that zero is sharp. The strongest peak of energy loss can lie far higher. Over 8 eV ε₁ often grazes zero, so the plasmon can be many eV wide, and another zero could have counted. Its energy hasn't been tested against measurement."], "values": {"unscreened_plasma_energy_of_free_electrons_eV": 3.81, "least_unscreened_plasma_energy_over_polarisations_eV": 2.91, "polarisation_of_plasmon_and_onset": "across c", "lowest_plasmon_eV": 12.99, "interband_onset_eV": null, "reflectance_percent": {"450 nm": 45, "550 nm": 50, "633 nm": 52, "650 nm": 52}, "permittivity_at_633_nm": {"ε1": 4.9, "ε2": 21}, "dip_in_reflectance": {"wavelength_nm": 420, "reflectance_percent": 42}, "interband_ε2": {"0.5 eV": 35, "0.75 eV": 29, "1 eV": 25, "1.25 eV": 27, "1.5 eV": 24, "2 eV": 21, "3 eV": 14, "5 eV": 14}, "colour_CIELAB": {"L*": 76, "a*": -1, "b*": 5, "C*": 5}, "sunlight_absorbed_by_an_opaque_piece_percent": 47, "daylight_through_a_10_nm_film_percent": 23, "width_of_hyperbolic_range_eV": 0.0, "absorption_of_a_small_sphere_in_water_um2_per_um3": {"400 to 700 nm": 12, "700 to 1350 nm": 4.8}, "mean_interband_ε2_from_800_to_2500_nm": 27}, "structure": {"cell": {"a": 3.217, "c": 16.294}, "sites": [["Hf", "1a", 0, 0, 0], ["Hf", "2g", 0, 0, 0.1992], ["Hf", "2g", 0, 0, 0.3991], ["Ru", "2h", 0.5, 0.5, 0.0996], ["Ru", "2h", 0.5, 0.5, 0.2994], ["Cu", "1d", 0.5, 0.5, 0.5]], "relaxed_in": "r²SCAN", "starting_structure": "a calculated one from the Alexandria database"}, "ground_state": {"method": "r²SCAN", "program": "dft", "energy_above_hull_meV_per_atom": 20, "magnetic_order": "none"}, "notes_on_the_results": {"notes": ["The free electrons' plasma energy is 3.81 eV (4.2 across c and 2.9 along c). The plasmon is given for light polarised across c, where the crystal conducts best. That polarisation's ε₁ first rises through zero at 0.92 eV, but with an ε₂ of 25 that is too damped to count as a plasmon. The lowest zero that is sharp, or has little loss, is the plasmon at 12.99 eV.", "Up to 8 eV, the mean ε₂ of the transitions between bands has a local peak of 18 at 4.3 eV. For light polarised across c, the ε₂ of the transitions between bands is already over 1 at 0.3 eV, the lowest energy that is looked at, so no onset is given. A clear window, in which it stays under 1 just above the plasmon, is looked for only where the plasmon lies under 5 eV.", "At 633 nm, depending on the polarisation, it reflects 53% across c and 50% along c, a contrast of 3 points.", "The absorption of a small sphere of it in water has no strong, clear peak between 0.5 and 5 eV, but rises to 39 μm² per μm³ by 5 eV. The sphere's plasmon needs ε₁ near −3.5 and a small ε₂.", "From 1.43 eV to 1.77 eV, ε₁ is negative for one polarisation and positive for another, and that is the widest of several such stretches. But to count as hyperbolic it has to be larger in size than ε₂ in both, and no such range is 0.05 eV wide. Within that stretch it comes nearest at 1.64 eV, where ε is 11 + 22i across c and −2.5 + 26i along c."]}, "run_times": {"this_property": ["r²SCAN single point with independent-particle optics (10 atoms, 392 k-points, 204 bands, k·p interpolation between the k-points): 5.0 min on 4 vCPUs (Intel Xeon)."]}}